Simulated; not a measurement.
{"formula": "LaNiIrSnP", "space_group": "P4/nmm", "property": "plasma frequency and Fermi velocity", "method": {"name": "r²SCAN", "program": "The DFT code and BoltzTraP2 26.3.1", "known_error": "In our tests on 28 metals, its plasma frequencies missed the measured ones by 13% in the median and were mostly too high, most of all in the magnets Fe and FeSn, at 1.7 and 2.6 times the measured."}, "notes": ["BoltzTraP2 interpolated the bands from 288 irreducible k-points. The sums over the Fermi surface are at 300 K, without spin–orbit coupling. The plasma frequency is Drude's, unscreened. All electrons are taken to have one mean free path λ, which isn't calculated. Correlations that make electrons heavier are left out."], "structure": {"origin_choice": 2, "cell": {"a": 4.344, "c": 9.898}, "sites": [["La", "2c", 0.25, 0.25, 0.2735], ["Ni", "2c", 0.25, 0.25, 0.5838], ["Ir", "2a", 0.75, 0.25, 0], ["Sn", "2c", 0.25, 0.25, 0.8503], ["P", "2b", 0.75, 0.25, 0.5]], "relaxed_in": "r²SCAN", "starting_structure": "a calculated one from the Open Quantum Materials Database"}, "values": {"plasma_frequency_eV": 3.3, "rms_fermi_velocity_1e5_m_per_s": 3.69, "resistivity_times_mean_free_path_1e-16_ohm_m2": 19.3, "lowest_plasma_frequency_eV": 2.49, "highest_plasma_frequency_eV": 3.63, "resistivity_times_mean_free_path_along_best_axis_1e-16_ohm_m2": 16.7, "resistivity_times_mean_free_path_along_worst_axis_1e-16_ohm_m2": 27.7}, "ground_state": {"method": "r²SCAN", "program": "dft", "energy_above_hull_meV_per_atom": 80, "magnetic_order": "none"}, "notes_on_the_results": {"notes": ["The plasma frequency is 3.63 eV in the ab plane and 2.49 along c, with a root mean square of 3.30. On their own k-mesh, these sums have 0.57 states per eV and atom at the Fermi level.", "The resistivity times λ is 16.7 × 10⁻¹⁶ Ω m² in the ab plane and 27.7 along c, with a harmonic mean of 19.3."]}, "run_times": {"this_property": ["r²SCAN single point with band energies (10 atoms, 256 k-points, bands at 50 k-points): 17 s on 4 vCPUs (Intel Xeon).", "r²SCAN single point with band energies, 4 runs (10 atoms, 256 k-points): from 6 s (bands at 126 k-points) to 32 s (bands at 320 k-points) on 16 vCPUs, summing to 63 s.", "BoltzTraP2, band interpolation and Boltzmann transport, 3 runs (10 atoms, 5 bands): from 2 s (50 irreducible k-points) to 3 s (288 irreducible k-points) on 4 vCPUs (AMD EPYC), summing to 8 s.", "Together these used 18 vCPU-minutes."]}}